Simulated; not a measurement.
{"formula": "AgMg2InS4", "space_group": "Cm", "property": "band gap", "method": {"name": "HSE06, without phonons or spin–orbit coupling, but for the values that name the coupling", "program": "dft", "known_error": "In our tests on 80 compounds of Cu or Ag, HSE06 missed the measured gap by 0.35 eV on average, and was usually too narrow."}, "notes": ["Coordinates of k are in the reciprocal axes of the conventional cell."], "values": {"band_gap_eV": 1.7, "gap_type": "indirect, but nearly direct", "valence_top_at": "zone-boundary point k = (1, 0, 0)", "conduction_bottom_at": "Γ", "least_direct_gap_eV": 1.72, "least_direct_gap_at": "Γ", "band_gap_with_spin_orbit_eV": 1.7}, "structure": {"cell": {"a": 14.794, "b": 4.067, "c": 7.064, "beta": 117.36}, "sites": [["Ag", "2a", 0, 0, 0], ["Mg", "2a", 0.2298, 0, 0.5718], ["Mg", "2a", 0.7373, 0, 0.086], ["In", "2a", 0.4774, 0, 0.513], ["S", "2a", 0.1899, 0, 0.1998], ["S", "2a", 0.4143, 0, 0.7735], ["S", "2a", 0.6698, 0, 0.6888], ["S", "2a", 0.9283, 0, 0.2777]], "relaxed_in": "r²SCAN", "starting_structure": "a calculated one, made by putting other elements into a structure from the Materials Project or the Crystallography Open Database and relaxing it with the learned potential PET-OMat"}, "ground_state": {"method": "r²SCAN", "program": "dft", "energy_above_hull_meV_per_atom": 37, "band_gap_eV": 1.05, "magnetic_order": "none"}, "notes_on_the_results": {"notes": ["Spin–orbit coupling doesn't change the gap in r²SCAN on this structure, and so is taken not to change HSE06's."]}, "run_times": {"this_property": ["HSE06 single point with band energies (8 atoms, 80 k-points, bands at 2 k-points): 27 s on 16 vCPUs (AMD EPYC).", "r²SCAN+SOC single point with band energies (8 atoms, 48 k-points, with a search for the band edges over many further k-points): 27 s on 16 vCPUs (AMD EPYC).", "Together these used 14 vCPU-minutes.", "Of these, the runs added for a study of the band edges with spin–orbit coupling (methods run: r²SCAN+SOC) used 7.2 vCPU-minutes.", "A calculation may also rest on runs that weren't added for it."]}}